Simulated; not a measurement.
{"formula": "VW4Se10", "space_group": "R3m", "property": "lattice thermal conductivity", "of": {"temperature_K": 300}, "method": {"name": "the phonons' Boltzmann equation with three-phonon, four-phonon and isotope scattering but none by electrons or spins, and wave-like tunnelling between branches, on forces from r²SCAN+rVV10", "program": "The DFT code, phono3py 4.13 and FourPhonon 1.3, with our own scripts for the force constants", "known_error": "In our test of r²SCAN+rVV10 near 300 K on 14 crystals of layers or chains, and none of molecules, it was typically a factor of 1.4 from the measured value, and mostly too high. None of those was a metal or a magnet, or held hydrogen."}, "notes": ["The conductivity is a mean over directions, for the perfect lattice as it is at 0 K, whether or not that survives to this temperature.", "The force constants were fitted to the forces in 92 randomly displaced supercells, without the long-range forces of Born charges, which need a gap.", "The forces are those of the ferromagnetic state that was calculated, at 0 K. Heat that the spins carry is left out, and so is their scattering of phonons. That scattering would lower the lattice's part, above all where the spins are disordered.", "The strongest bonds set the cubic forces' share, which says little of a loosely held atom.", "The carriers' medians are weighted by the heat that each mode carries, and that of the free path needn't be the product of the other two. These medians follow whichever modes still carry the heat, so more scattering can raise them.", "Branches are counted from the lowest at each wavevector.", "The phonons' mesh has 441 wavevectors, and a listed mode's share of the heat is that of all its equivalent wavevectors together. The modes nearest Γ also stand for the longer waves that the mesh misses, so their shares, and those of the lowest frequencies, depend on the mesh.", "The grains' walls are taken to scatter every phonon.", "The crystal is taken as perfectly ordered, and any mixing of its elements on one kind of site, as in a solid solution, would usually lower the conductivity, and greatly if their masses differ widely.", "An element's sites are numbered in the order in which the structure lists them.", "The heat capacity and the diffusivity too are the vibrations' alone.", "The supercells' electrons are smeared by 0.2 eV, which weakens any anomaly that comes from the Fermi surface.", "Wavevectors q are in the reciprocal axes of the conventional cell.", "The values leave out spin–orbit coupling.", "The remaining notes are on the crystal's structure and ground state.", "r²SCAN+rVV10 can give a metal moments that are too large, or that the real one lacks, and can choose the wrong order."], "caution": "Some of these results are doubtful; see the notes after them.", "structure": {"cell": {"a": 3.308, "c": 98.1}, "sites": [["V", "3a", 0, 0, 0], ["W", "3a", 0, 0, 0.2], ["W", "3a", 0, 0, 0.3994], ["W", "3a", 0, 0, 0.6002], ["W", "3a", 0, 0, 0.7997], ["Se", "3a", 0, 0, 0.1161], ["Se", "3a", 0, 0, 0.1499], ["Se", "3a", 0, 0, 0.3171], ["Se", "3a", 0, 0, 0.3495], ["Se", "3a", 0, 0, 0.5163], ["Se", "3a", 0, 0, 0.5502], ["Se", "3a", 0, 0, 0.7157], ["Se", "3a", 0, 0, 0.7496], ["Se", "3a", 0, 0, 0.9166], ["Se", "3a", 0, 0, 0.9505]], "relaxed_in": "r²SCAN+rVV10", "starting_structure": "a calculated one, made by putting other elements into a structure from the Materials Project or the Crystallography Open Database and relaxing it with the learned potential PET-OMat"}, "values": {"conductivity_W_per_m_K": 37, "conductivity_by_axis_W_per_m_K": null, "isotopically_pure_conductivity_W_per_m_K": 40, "conductivity_in_100_nm_grains_W_per_m_K": 14, "frequency_below_which_heat_is_carried_in_100_nm_grains_cm-1": {"50%": 81, "90%": 123}, "percent_of_heat_by_the_lowest_three_branches_in_100_nm_grains": 22, "lattice_thermal_diffusivity_mm2_per_s": 20, "isochoric_heat_capacity_MJ_per_m3_K": 1.86, "heat_carriers": {"median_free_path_nm": 160, "median_speed_km_per_s": 2.6, "median_lifetime_ps": 55, "percent_of_heat_capacity_that_carries_half_the_heat": 3.2}, "frequency_below_which_heat_is_carried_cm-1": {"50%": 74, "90%": 107}, "percent_of_heat_by_frequency_cm-1": {"0 to 80": 67, "80 to 100": 16, "100 to 120": 12, "120 to 140": 2, "over 140": 3}, "percent_of_heat_by_branch": {"1": 7, "2": 6, "3": 5, "4": 5, "5": 4, "6": 8, "7 to 45": 65}, "modes_that_carry_the_most_heat": [{"branch": 11, "at": "q = (1/7, 0, 2/3)", "equivalent_wavevectors": 6, "frequency_cm-1": 74, "speed_km_per_s": 3.8, "lifetime_ps": 87, "percent_of_heat": 1.9}, {"branch": 11, "at": "q = (1/7, 0, 1)", "equivalent_wavevectors": 6, "frequency_cm-1": 74, "speed_km_per_s": 3.8, "lifetime_ps": 88, "percent_of_heat": 1.8}, {"branch": 12, "at": "q = (1/7, 0, 0)", "equivalent_wavevectors": 6, "frequency_cm-1": 74, "speed_km_per_s": 3.8, "lifetime_ps": 78, "percent_of_heat": 1.8}, {"branch": 12, "at": "q = (0, 1/7, 1/3)", "equivalent_wavevectors": 6, "frequency_cm-1": 74, "speed_km_per_s": 3.8, "lifetime_ps": 77, "percent_of_heat": 1.8}, {"branch": 12, "at": "q = (0, 1/7, 2/3)", "equivalent_wavevectors": 6, "frequency_cm-1": 74, "speed_km_per_s": 3.8, "lifetime_ps": 76, "percent_of_heat": 1.7}, {"branch": 11, "at": "q = (1/7, 0, 4/3)", "equivalent_wavevectors": 6, "frequency_cm-1": 74, "speed_km_per_s": 3.8, "lifetime_ps": 87, "percent_of_heat": 1.7}, {"branch": 13, "at": "q = (0, 1/7, 1)", "equivalent_wavevectors": 6, "frequency_cm-1": 75, "speed_km_per_s": 3.7, "lifetime_ps": 75, "percent_of_heat": 1.6}, {"branch": 13, "at": "q = (0, 1/7, 4/3)", "equivalent_wavevectors": 6, "frequency_cm-1": 75, "speed_km_per_s": 3.7, "lifetime_ps": 74, "percent_of_heat": 1.4}], "heat_capacity_weighted_anharmonic_linewidth_percent_of_frequency": 0.34, "cubic_forces_at_classical_thermal_displacements_percent_of_harmonic": 13, "four_phonon_percent_of_heat_carrying_phonons_scattering": 3, "tunnelling_percent_of_conductivity": 0}, "ground_state": {"method": "r²SCAN+rVV10", "program": "dft", "energy_above_hull_meV_per_atom": 3, "magnetic_order": "ferromagnetic", "kind_of_order_is_decided_in_this_method": false}, "notes_on_the_results": {"notes": ["The values by direction aren't settled, since the mesh of phonons is too coarse for them.", "In r²SCAN+rVV10 the crystal has no gap, or one of under 0.1 eV. Heat that electrons carry, which is most of a good metal's, is left out, and so is their scattering of phonons. In our test, InAs, InSb and black phosphorus, whose calculated gaps are under 0.1 eV, came within 13% of their measured conductivities. Cu, TiC and θ-TaN came within 15% of the lattice's part in published calculations that have that scattering, but W was 4 times as high. Al was about 2 to 3.5 times as high as published even without it. TiN, HfN, TaC and NbC, which were checked for their high values, were 4 to 9 times as high as published lattice parts.", "The conductivity would be 4% higher without four-phonon scattering, and 18% lower in the relaxation-time approximation.", "Our own correction for the longest sound waves, which phono3py's mesh samples poorly, gives 11% of the conductivity.", "By the fitted force constants, the lowest optical mode at Γ is 12 cm⁻¹, moving the atoms mostly perpendicular to c, with 53% of its kinetic energy on W (21% on W2 and 18% on W3) and 46% on Se; and the lowest mode of the waves that double the cell, at q = (0, 0, 3/2), is 6 cm⁻¹, moving the atoms mostly perpendicular to c, with 54% of its kinetic energy on W (19% on W4 and 19% on W1) and 46% on Se. Under 40 cm⁻¹ the fit can be off by tens of cm⁻¹, and can hide a weak instability. A mode can be low because its atoms are heavy, so these shares needn't show which atom is held most loosely.", "In its harmonic spectrum, by frozen waves, a mode at Γ or on the zone's boundary is too soft, beside the calculation's noise, to be sure of its frequency or that it's real.", "The remaining notes are on the crystal's structure and ground state.", "The crystal's relaxation moved far from the starting structure.", "The magnetic order is undecided, since the lowest states are too close to rank with confidence.", "The V ions lie on a symmetry axis and, by a rough count from the net moment, may have their d level partly filled, and no run started from a Jahn–Teller distortion that alternates from ion to ion. So r²SCAN+rVV10 could have missed a gap that needs such a distortion, or an order of the orbitals or charges.", "The ground state's bands, in r²SCAN+rVV10, touch or overlap only slightly, and that functional can close a real gap."]}, "run_times": {"this_property": ["Drawing of randomly displaced supercells: 2 s on 4 vCPUs (AMD EPYC).", "r²SCAN+rVV10 single point, 96 runs (spin-polarised): from 58 s (45 atoms, 24 k-points) to 3.9 min (75 atoms, 24 k-points) on 16 vCPUs (AMD EPYC), summing to 3.1 h.", "phono3py and FourPhonon, phonon Boltzmann transport with three-phonon scattering and randomly sampled four-phonon processes, after a fit of force constants to given forces (15 atoms, 441 three-phonon q-points): 8.2 min on 16 vCPUs (AMD EPYC).", "Together these used 52 vCPU-hours."]}}